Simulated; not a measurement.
{"formula": "V2Br3Cl", "space_group": "C2/m", "property": "relaxed structure and formation energy", "method": {"name": "r²SCAN+U+rVV10 (U = 1 eV on V)", "program": "dft", "known_error": "On oxides and halides with a U in our tests, it missed measured formation enthalpies by 0.03 eV per atom and volumes by 2% on average. Its competing phases and elements may have used any of our builds. Put on one zero, their energies agreed within 0.13 meV per atom in nine of ten, but about one magnetic run in fifty ended in another state."}, "notes": ["A learned potential took the relaxation's first steps, and DFT finished it. No distortion of lower symmetry was looked for, except any that an order of spins or orbitals brings, so the crystal may be unstable against one.", "The hull is built from a list of measured and predicted phases of these elements, in the same method. Most of those were relaxed by a learned potential and then loosely by DFT, which in a few left the potential's cell as it was.", "The energies of the metals with a U, and of O₂, F₂ and Cl₂, each have a shift that is fitted to measured formation enthalpies.", "A label such as V1 counts that element's sites, in the structure's order.", "The formation energy is relative to V's fitted energy, solid Br₂ and Cl₂'s fitted energy.", "Our list of phases has no other structure of this formula, so none was compared.", "A non-collinear magnetic order, of which none was calculated, may be lower.", "In our tests on five chlorides and bromides, the gap in r²SCAN with a U was up to 1.5 eV too narrow.", "r²SCAN+U+rVV10 can choose the wrong magnetic order, or give one to a crystal that really has none."], "structure": {"cell": {"a": 16.271, "b": 3.765, "c": 12.76, "beta": 130.21}, "sites": [["V", "4i", 0.2488, 0, 0.1264], ["V", "4i", 0.252, 0, 0.6277], ["Br", "4i", 0.1244, 0, 0.1906], ["Br", "4i", 0.3721, 0, 0.554], ["Br", "4i", 0.3718, 0, 0.0599], ["Cl", "4i", 0.1444, 0, 0.7053]], "relaxed_in": "r²SCAN+U+rVV10 (U = 1 eV on V)", "before_relaxation": {"source": "a calculated one from the Alexandria database", "space_group": "C2/m", "cell": {"a": 17.207, "b": 3.788, "c": 13.101, "beta": 128.98}, "sites": [["V", "4i", 0.2454, 0, 0.123], ["V", "4i", 0.2551, 0, 0.6307], ["Br", "4i", 0.1329, 0, 0.1959], ["Br", "4i", 0.3574, 0, 0.5423], ["Br", "4i", 0.3606, 0, 0.0548], ["Cl", "4i", 0.161, 0, 0.7174]]}}, "values": {"formation_energy_eV_per_atom": -1.307, "energy_above_hull_meV_per_atom": 6, "band_gap_eV": 3.01, "gap_is_direct": false, "least_direct_gap_eV": 3.08, "density_g_per_cm3": 4.19, "volume_Å3_per_atom": 24.87, "magnetic_order": "antiferromagnetic", "kind_of_order_is_decided_in_this_method": true, "net_moment_μB_per_formula_unit": 0.0, "dimensions_of_bonding": 2, "is_polar": false, "nearest_neighbours_Å": {"V–Cl": 2.51, "V–Br": 2.63}, "neighbours": {"V1": "2 Cl at 2.52 Å and 4 Br (2 at 2.63 and 2 at 2.65 Å) [VCl₂Br₄ octahedron, angles 86 to 97°]", "V2": "1 Cl at 2.51 Å and 5 Br (4 at 2.64 and 1 at 2.66 Å) [VClBr₅ octahedron]", "Br1": "3 V (1 at 2.63 and 2 at 2.64 Å)", "Br2": "3 V (2 at 2.64 and 1 at 2.66 Å)", "Br3": "3 V (1 at 2.63 and 2 at 2.65 Å)", "Cl": "3 V (1 at 2.51 and 2 at 2.52 Å)"}, "shortest_distances_of_other_pairs_Å": {"V–V": 3.67}, "lowest_mixture_of_other_formulas": [{"formula": "VBr2", "space_group": "P-3m1", "share_of_atoms": 0.75, "formation_energy_eV_per_atom": -1.209, "structure_is_from": "the Materials Project"}, {"formula": "VCl2", "space_group": "P-3m1", "share_of_atoms": 0.25, "formation_energy_eV_per_atom": -1.623, "structure_is_from": "the Materials Project"}], "energy_above_that_mixture_meV_per_atom": 6}, "notes_on_the_results": {"notes": ["Through its 4 Br and 2 Cl, V1 shares edges with 6 V. Through its 5 Br and 1 Cl, V2 shares edges with 6 V.", "The strongest bonds, judged by their lengths, form layers, and the shortest contact between those is Br–Br at 3.79 Å.", "Occupations of the d shells' natural orbitals, out of 1 for each spin, with U = 1 eV on V: V1, majority 0.99 × 3, 0.17, 0.16 and minority 0.13 × 2, 0.03 × 3; V2, majority 0.99 × 3, 0.17 × 2 and minority 0.14, 0.13, 0.03 × 3.", "The band gap is indirect, from Γ to a point near k = (0.87, 0.2, −0.51). The least direct gap lies at a point near k = (0.52, 0, −0.07). Here k is in the reciprocal axes of the conventional cell."]}, "run_times": {"relaxation_and_ground_state": ["The learned potential PET-OMat, first guess at the structure, which DFT may not use (12 atoms): 13 s on 4 vCPUs (AMD EPYC).", "r²SCAN+U+rVV10 single point, 10 runs (12 atoms): from 13 s (36 k-points, spin-polarised, light settings) to 26 s (48 k-points, spin-polarised, light settings) on 4 vCPUs (Intel Xeon), summing to 3.0 min.", "r²SCAN+U+rVV10 single point, 26 runs (spin-polarised, light settings): from 4 s (24 atoms, 24 k-points) to 34 s (24 atoms, 48 k-points) on 16 vCPUs, summing to 5.0 min.", "r²SCAN+U+rVV10 relaxation, 5 runs (12 atoms, spin-polarised): from 4 s (36 k-points, 2 steps) to 29 s (36 k-points, 6 steps) on 16 vCPUs, summing to 1.8 min.", "r²SCAN+U+rVV10 single point with band energies, 3 runs (12 atoms, 135 k-points, spin-polarised): from 18 s (bands at 99 k-points) to 53 s (bands at 65 k-points) on 16 vCPUs, summing to 94 s.", "Together these used 2.4 vCPU-hours."]}}